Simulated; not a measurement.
{"title": "Selective deposition: the packing of a layer of Si(nPr)(OMe)₃ [trimethoxy(propyl)silane] on amorphous MoO₃ with 4.1 OH per nm² (a model of molybdenum's native oxide)", "series": [{"series": "Selective deposition: a layer of Si(nPr)(OMe)₃ [trimethoxy(propyl)silane] on each surface", "what_changes": "the surface"}, {"series": "Selective deposition: a layer of each inhibitor on amorphous MoO₃ with 4.1 OH per nm² (a model of molybdenum's native oxide)", "what_changes": "the inhibitor"}], "layer": "a layer of SiC₅H₁₃O₂ and CH₃O from Si(nPr)(OMe)₃, held by Si–O bonds", "equation": "Si(nPr)(OMe)₃ → SiC₅H₁₃O₂* + CH₃O*", "notation": "A star marks what is bound to the surface. The bonds to the face that are named or listed are only those of each molecule's largest fragment.", "method": {"slab": "The slab is a free film of fixed area, which a learned potential quenched from the melt, gave three split water molecules on top, and annealed. r²SCAN+rVV10 then relaxed it, and found no lower form in three anneals of 2 ps from 600 K. Its lower part is held, and its back is bare. For this record DFT relaxed all but the 43 held atoms of the slab's 105 (Mo₂₄H₆O₇₅), in a periodic cell of 13.00 by 13.00 Å at 120° (1.46 nm²) that is 32.5 Å high.", "dft": "Plane-wave PAW DFT in our DFT code, with a cutoff of 540 eV (around which the plane waves fade out), the Γ point alone, Gaussian smearing of 0.01 eV and a dipole correction. Each gas is one molecule in a box, at the same cutoff. Structures were converged on r²SCAN+rVV10's own forces, nearly always to 0.04 eV/Å, and to 0.1 unless a doubt says otherwise, by our optimiser, in which a learned potential only chooses the next point. Each energy is then a single point with a search for lower electronic states, magnetic ones included. The values in HSE06-D3(BJ), optB88-vdW, rev-vdW-DF2 and ωB97M-V are such single points on r²SCAN+rVV10's structures, and not those methods' own minima or saddles. VASP 6.6.1 repeated r²SCAN+rVV10's single points, with its own PAW datasets and a cutoff of 600 eV.", "form": "Its form is the product of a first reaction on the clean face: scission of its Si–OMe bond. Our rule on r²SCAN+rVV10's rates picked it as the likeliest to last, of the forms that were calculated.", "search": "Molecules were added one at a time, from 261 starts in all, which the potential PET-MAD (PET-MAD-S 1.6, learned from r²SCAN without spin), with D3(BJ) added, relaxed and ranked. In that search each took the lowest site that was left, and the earlier ones kept theirs, though DFT may have preferred other sites at each coverage. The best were also annealed from 450 K with a second learned potential. At each listed coverage DFT took a few steps from the best few of each search, and relaxed the lowest. A lower packing may exist."}, "known_errors": ["This method's transition states missed our check against measurements: r²SCAN+rVV10 put 18 of 19, mostly of small molecules on silicon and metals, lower against the gas than experiments do, and was off by 0.38 eV on average (76% of their mean size, or 3.7 decades in a rate at 250 °C), and rev-vdW-DF2 by 0.30 eV (59%). A second check judged r²SCAN+rVV10's mean errors by pass marks that we fixed beforehand. Its measurements are mostly of small molecules, and its desorptions mostly of weakly bound ones, near 200 K. The 55 free-energy barriers to desorption from metals were 22% off, mostly too high, which passes, but is no better than guessing one value for all (rev-vdW-DF2 was 30% off, mostly too low, and misses). Without Au and Ag r²SCAN+rVV10's error is 32%, which would miss. The 31 on bare oxides and graphite were 18% off, which passes (rev-vdW-DF2 was 29% off, and misses). The 20 prefactors of desorption were 1.5 decades off, mostly too high, which only just passes, but is no better than guessing one value for all. The 16 free-energy barriers to a first reaction on metals were 26% off, mostly too low, which misses (rev-vdW-DF2 was 26% off, mostly too low, and misses). The 14 free-energy barriers to a layer's decomposition on metals were 51% off, mostly too high, which misses, and is no better than guessing one value for all (rev-vdW-DF2 was 50% off, and misses). The worst was four times too high, in a perfect layer that left its fragments no free site, and 3 more layers gave no value. The 10 chances that a precursor reacts at a collision were 4.2 decades off, too high in 8, which misses, and is no better than guessing one value for all (rev-vdW-DF2 was 4.0 decades off, too high in 8, and misses). About half of those references are our estimates from the dose that saturates a face, whereas the calculation is for its best site. The 12 chances that H₂ or CH₄ reacts at a collision with a metal were 1.6 decades off, too high in 12, which passes (rev-vdW-DF2 was 1.0 decades off, too high in 10, and passes). The 43 full layers' densities were 27% off, which misses. On metals the outcome was right for 42 of 43 molecules that react on heating, and 18 of 27 that leave whole, which misses. Another 5 of its slowest cases hadn't ended. No rate was checked for a precursor of Mo, Ru or Hf, on a native oxide, or for any precursor on a layer.", "Of 30 random early layers that were searched again, twice as hard and from another seed, 28 (nine on conductors) were compared in r²SCAN+rVV10, as the other two had since been given another form. The full layer's count changed in 10 (36%), by one molecule in seven and by two in three, so its density is rough. At the same coverage the mean energy of adding moved by 0.05 eV on average (4% of its mean size), either way. The first molecule's moved by over 0.1 eV in five, and by 0.69 eV (32%) at most.", "This is one patch of 1.5 nm² of one glass, whose sites differ from each other and from other patches'. It has a hollow about 5 Å deep. All of its Mo is Mo(VI), where a real native oxide has lower oxides and the metal beneath it, which can take or give electrons.", "Every molecule takes one form, that of the first on the clean face, and counts only if it lies about as close to the face as that. Later reactions, such as further bonds to the face or cross-links, are left out, as are the barriers to adding each molecule. The cell holds a whole number of molecules, so the density comes in steps of 0.68 per nm². A real layer has disorder and gaps that so small a cell can't show.", "Energies are electronic ones, extrapolated to no smearing, with no zero-point, thermal or entropy terms and no spin–orbit coupling. They hold for this slab and coverage, and the slab's size wasn't varied for this case.", "These are calculated steps on ideal slabs, and no forecast of whether or where a film grows, even where the methods agree. A rule that we built on such steps called 22 of 50 published cases of selective deposition rightly (44%), where always saying “no selectivity” gets 25."], "doubts": ["Some of these results are doubtful; see the notes after them."], "coverages": {"about": "An energy of adding is the equation's, for each molecule that was added since the row before, and is negative where that is favourable. Heights are those of each molecule's top atom above the clean face's four highest heavy atoms. The hidden share and the widest opening (a circle's diameter) are of the molecules' van der Waals spheres, seen from straight above. The spacing is the mean distance to the nearest molecule's foot. Charges are Bader's, for each molecule's largest fragment. All but the energies are r²SCAN+rVV10's.", "in_order": [{"molecules": 0, "per_nm2": 0.0, "protons_on_the_face": {"O–H": 6}, "dipole_e_Å": 0.44, "levels_from_the_vacuum_eV": {"highest_filled": -8.14, "lowest_empty": -5.96}}, {"molecules": 1, "per_nm2": 0.7, "energy_of_adding_eV": {"r²SCAN+rVV10": -1.06, "rev-vdW-DF2": -0.92, "optB88-vdW": -1.27, "HSE06-D3(BJ)": -1.04, "ωB97M-V": -0.96, "r²SCAN+rVV10 in VASP": -1.07}, "bonds_to_the_face": {"Si–O": {"for_each_molecule": 1.0, "mean_Å": 1.67}}, "heights_Å": [2.7], "spacing_Å": 13.0, "hidden_share": 0.41, "widest_opening_Å": 7.7, "charge_e": 0.91, "protons_on_the_face": {"O–H": 6}, "dipole_e_Å": 0.84, "levels_from_the_vacuum_eV": {"highest_filled": -7.11, "lowest_empty": -5.36}}, {"molecules": 2, "per_nm2": 1.4, "is": "the full layer", "bonds_to_the_face": {"Si–O": {"for_each_molecule": 1.0, "mean_Å": 1.67}}, "heights_Å": [3.3, 4.1], "spacing_Å": 5.4, "hidden_share": 0.75, "widest_opening_Å": 2.5, "charge_e": 0.89, "protons_on_the_face": {"O–H": 6}, "dipole_e_Å": 1.46, "levels_from_the_vacuum_eV": {"highest_filled": -6.66, "lowest_empty": -4.34}}, {"molecules": 3, "per_nm2": 2.0, "is": "one more than the full layer", "bonds_to_the_face": {"Si–O": {"for_each_molecule": 1.0, "mean_Å": 1.66}}, "hydrogen_bonds": {"its O–H to the face's O": {"for_each_molecule": 0.3, "mean_Å": 1.39}}, "heights_Å": [3.8, 4.1, 5.4], "spacing_Å": 5.9, "hidden_share": 0.97, "widest_opening_Å": 0.7, "charge_e": 0.87, "protons_on_the_face": {"O–H": 5}, "dipole_e_Å": 1.48, "levels_from_the_vacuum_eV": {"highest_filled": -6.51, "lowest_empty": -4.27}}]}, "full_layer": {"criterion": "By our own criterion the layer is full once further molecules would each gain over 0.5 eV less than the first, on average. That is the least limit that we use.", "molecules": 2, "per_nm2": 1.4, "count_by_each_method_among_the_listed_coverages": {"r²SCAN+rVV10": 2, "rev-vdW-DF2": 2, "optB88-vdW": 2, "HSE06-D3(BJ)": 2, "ωB97M-V": 2}}, "values": [{"quantity": "the energy of adding the first molecule", "eV": {"r²SCAN+rVV10": -1.06, "rev-vdW-DF2": -0.92, "optB88-vdW": -1.27, "HSE06-D3(BJ)": -1.04, "ωB97M-V": -0.96, "r²SCAN+rVV10 in VASP": -1.07}, "agreement": "The slab's 5 methods with dispersion agree on the sign, and span 0.35 eV, or 33% of r²SCAN+rVV10's value."}, {"quantity": "the mean energy of adding a molecule, up to the full layer", "eV": {"r²SCAN+rVV10": -1.12, "rev-vdW-DF2": -0.97, "optB88-vdW": -1.33, "HSE06-D3(BJ)": -1.02, "ωB97M-V": -1.09, "r²SCAN+rVV10 in VASP": -1.13}, "agreement": "The slab's 5 methods with dispersion agree on the sign, and span 0.36 eV, or 32% of r²SCAN+rVV10's value."}], "notes": ["The clean slab is the one that is left when the first molecule is taken away again, which lies 0.36 eV below the one that it began as.", "HSE06-D3(BJ)'s values are less sure, since the program warned of the clean slab, the cell with 1 molecule, the cell with 2 molecules, the cell with 3 molecules and the layer with a hole (dispersion reference change)."], "structure": {"about": "The full layer as r²SCAN+rVV10 relaxed it, in Å, without the hydrogens on carbon. The vacuum lies along +z.", "cell_in_the_plane": [[13.0, 0.0], [-6.5, 11.26]], "molecules": ["Si 0.24 8.20 18.14; C -1.36 10.74 19.47; C 0.16 10.69 19.53; C 0.76 9.96 18.32; C -0.05 6.27 20.00; O -0.27 7.61 19.57; C 1.30 6.06 16.83; O 1.44 7.30 17.53; C 6.15 2.55 17.98; O 7.26 3.14 18.63", "Si 11.26 -0.15 19.30; C 14.18 2.86 19.76; C 12.99 2.13 19.16; C 12.79 0.75 19.80; C 9.64 0.85 21.19; O 9.87 0.52 19.83; C 10.38 -2.66 19.91; O 11.42 -1.69 19.79; C 9.47 6.46 19.38; O 8.69 5.60 18.58"], "atoms_of_the_face_that_they_are_bonded_to": "Mo 8.92 3.77 18.18; O -1.06 8.10 17.09; O 11.02 -0.06 17.66"}, "notes_on_the_results": {"doubts": ["The relaxation of the cell with 2 molecules stopped with a force of 0.11 eV/Å.", "D3's coefficients for Mo switch near these structures, by a step of about 0.17 eV for each such atom, so HSE06-D3(BJ)'s values are less sure."]}, "run_times": ["search for a layer's packing with the learned potential PET-MAD and D3(BJ), 4 runs (131 to 209 atoms): 680 to 1,258 s each on 32 vCPUs (AMD EPYC).", "r²SCAN+rVV10 relaxation in our DFT code, with the learned potential PET-MAD choosing the steps, 10 runs (105 to 183 atoms): 22 to 916 s each on 16 vCPUs (AMD EPYC, Intel Xeon).", "r²SCAN+rVV10 single point in our DFT code, with a search for lower electronic states, 6 runs (105 to 183 atoms): 198 to 771 s each on 16 vCPUs (AMD EPYC, Intel Xeon).", "anneals by molecular dynamics, and relaxations with a learned potential, and not DFT, 3 runs (131 to 183 atoms): 127 to 152 s each on one shared H100.", "r²SCAN+rVV10 start of a relaxation in our DFT code, with the learned potential PET-MAD choosing the steps, 15 runs (131 to 183 atoms): 129 to 479 s each on 16 vCPUs (AMD EPYC, Intel Xeon).", "r²SCAN+rVV10 relaxation of a molecule in our DFT code, with the learned potential PET-MAD choosing the steps (26 atoms): 137 s on 8 vCPUs (Intel Xeon).", "r²SCAN+rVV10 single point of a molecule in our DFT code, with a search for lower electronic states (26 atoms): 79 s on 8 vCPUs (AMD EPYC).", "search for a layer's weakest molecule with the learned potential PET-MAD and D3(BJ) (157 atoms): 174 s on 16 vCPUs (AMD EPYC).", "rev-vdW-DF2 single point in our DFT code, with a search for lower electronic states, 5 runs (105 to 183 atoms): 52 to 78 s each on 16 vCPUs (AMD EPYC).", "optB88-vdW single point in our DFT code, with a search for lower electronic states, 5 runs (105 to 183 atoms): 70 to 286 s each on 16 vCPUs (AMD EPYC, Intel Xeon).", "HSE06-D3(BJ) single point in our DFT code, with a search for lower electronic states, 5 runs (105 to 183 atoms): 455 to 819 s each on 16 vCPUs (AMD EPYC, Intel Xeon).", "ωB97M-V single point in our DFT code, with a search for lower electronic states, 4 runs (105 to 157 atoms): 1,455 to 5,857 s each on 16 vCPUs (AMD EPYC, Intel Xeon).", "a run of our DFT code that needed more memory (183 atoms): 789 s on 16 vCPUs (AMD EPYC).", "ωB97M-V single point in our DFT code, with a search for lower electronic states (183 atoms): 1,244 s on 32 vCPUs (AMD EPYC).", "rev-vdW-DF2 single point of a molecule in our DFT code, with a search for lower electronic states (26 atoms): 47 s on 8 vCPUs (AMD EPYC).", "optB88-vdW single point of a molecule in our DFT code, with a search for lower electronic states (26 atoms): 48 s on 8 vCPUs (Intel Xeon).", "HSE06-D3(BJ) single point of a molecule in our DFT code, with a search for lower electronic states (26 atoms): 10 s on one H200.", "ωB97M-V single point of a molecule in our DFT code, with a search for lower electronic states (26 atoms): 22 s on one H100."]}